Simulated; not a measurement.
{"formula": "LaZn11", "space_group": "I4_1/amd", "property": "Bader charges", "method": {"name": "r²SCAN, with Bader's analysis of the density", "program": "our DFT code", "known_error": "In our tests on over 100 crystals, our DFT code's and VASP's mean charges of an element differed by 0.01 e in the median, and by about 0.3 e at most, in perchlorates, where our DFT code's match a calculation with all the electrons."}, "notes": ["Sites are numbered by element in the order of the structure's list, and are given only where an element's atoms differ by 0.05 e or more.", "A Bader charge is not an oxidation state: in a salt it's usually smaller, and in an alloy it also counts how the atoms share the space.", "Our own script averages the atoms' charges, and gives any maximum of the density on a bond between two like atoms of a non-metal or metalloid to those atoms.", "Electrons between the atoms, as in an electride, count as an atom's unless the density has a maximum there."], "caution": "The crystal's structure or ground state is in some doubt; see the notes after the results.", "structure": {"origin_choice": 2, "cell": {"a": 10.544, "c": 6.796}, "sites": [["La", "4a", 0, 0.75, 0.125], ["Zn", "4b", 0, 0.25, 0.375], ["Zn", "8d", 0, 0, 0.5], ["Zn", "32i", 0.1227, 0.0439, 0.1801]], "relaxed_in": "r²SCAN", "starting_structure": "a calculated one from the Materials Project"}, "values": {"mean_charges_e": {"La": 1.43, "Zn": -0.13}, "charges_of_unlike_sites_e": {"Zn1": -0.02, "Zn2": -0.15, "Zn3": -0.14}, "mean_basin_volumes_Å3": {"La": 22.4, "Zn": 15.1}}, "ground_state": {"method": "r²SCAN", "program": "our DFT code", "energy_above_hull_meV_per_atom": 0, "magnetic_order": "none"}, "notes_on_the_results": {"notes": ["The remaining notes are on the crystal's structure and ground state.", "Learned potentials relaxed some other structures of this formula and put them higher, and DFT didn't calculate them, so one may still be lower."]}, "run_times": {"this_property": ["Our DFT code, r²SCAN single point with Bader charges (24 atoms, 256 k-points): 24 s on 16 vCPUs (AMD EPYC)."]}}